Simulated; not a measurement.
{"formula": "Mg8CuAg2", "space_group": "C2/m", "property": "electric field gradients and quadrupole couplings", "method": {"name": "r²SCAN", "program": "dft", "known_error": "In our tests on 74 crystals, 83 quadrupole couplings of various elements lay typically 10% from the measured ones, and within 25% four times in five, though small ones can be far off."}, "notes": ["The gradients are for atoms at rest. Vzz is the tensor's principal value of largest size. A coupling is the size of eQVzz/h, for the isotope's tabulated quadrupole moment Q (Stone, IAEA, INDC(NDS)-0833, 2021). A site's number counts its element's sites in the structure's order."], "caution": "Some of these results are doubtful; see the notes after them.", "values": {"sites": {"Mg1": {"Vzz_1e21_V_per_m2": 1.97, "asymmetry": 0.28, "isotope": "25Mg", "quadrupole_coupling_size_MHz": 9.49, "highest_NQR_line_MHz": 2.81}, "Mg2": {"Vzz_1e21_V_per_m2": -0.33, "asymmetry": 0.16, "isotope": "25Mg", "quadrupole_coupling_size_MHz": 1.59, "highest_NQR_line_MHz": 0.476}, "Mg3": {"Vzz_1e21_V_per_m2": -0.43, "asymmetry": 0.96, "isotope": "25Mg", "quadrupole_coupling_size_MHz": 2.07, "highest_NQR_line_MHz": 0.55}, "Mg4": {"Vzz_1e21_V_per_m2": 0.73, "asymmetry": 0.2, "isotope": "25Mg", "quadrupole_coupling_size_MHz": 3.51, "highest_NQR_line_MHz": 1.05}, "Cu": {"Vzz_1e21_V_per_m2": 1.65, "asymmetry": 0.53, "Vzz_axis": "at 50° to its shortest bond (to Mg)", "isotope": "63Cu", "quadrupole_coupling_size_MHz": 8.76, "highest_NQR_line_MHz": 4.58}, "Ag": {"Vzz_1e21_V_per_m2": 2.65, "asymmetry": 0.69}}}, "structure": {"cell": {"a": 15.273, "b": 4.687, "c": 6.576, "beta": 113.33}, "sites": [["Mg", "4i", 0.107, 0, 0.4273], ["Mg", "4i", 0.1593, 0, 0.9251], ["Mg", "4i", 0.3145, 0, 0.752], ["Mg", "4i", 0.482, 0, 0.2275], ["Cu", "2a", 0, 0, 0], ["Ag", "4i", 0.3189, 0, 0.3262]], "relaxed_in": "r²SCAN", "starting_structure": "a calculated one from the Alexandria database"}, "ground_state": {"method": "r²SCAN", "program": "dft", "energy_above_hull_meV_per_atom": 42, "magnetic_order": "none"}, "notes_on_the_results": {"notes": ["At Cu, a coarser mesh of k-points changes the gradient by 9%.", "By Löwdin's projections, Cu's d orbitals hold 9.87 electrons, and dxy + dx²−y² − (dxz + dyz)/2 − dz² is −0.01, with z along the axis of Vzz. These counts move charge from anions to cations, so they compare only between sites with like neighbours, and to about 0.03 electron. A positive imbalance makes Vzz more positive, but uneven p orbitals, which aren't counted, often outweigh it.", "At Mg1, Mg2, Mg3, Mg4 and Ag, a coarser mesh of k-points may change the gradient by up to a quarter, or by 0.04 × 10²¹ V/m² where it is small.", "Where the asymmetry is near 1, Vzz's sign and axis say little."]}, "run_times": {"this_property": ["r²SCAN single point with electric field gradients, 2 runs (11 atoms): 14 s (432 k-points) and 23 s (960 k-points) on 16 vCPUs (AMD EPYC).", "r²SCAN single point (11 atoms, 432 k-points): 18 s on 16 vCPUs (AMD EPYC).", "Together these used 15 vCPU-minutes."]}}